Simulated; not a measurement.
{"formula": "Na2HPO4", "space_group": "P2_1/c", "property": "infrared spectrum", "method": {"name": "r²SCAN, from the harmonic vibrations at Γ and the Born charges", "program": "dft", "known_error": "In our tests of r²SCAN on 200 measured infrared and Raman lines of 41 crystals, half of the frequencies were within 1.6% and nine in ten within 7%, soft ones worst, but no intensity was compared with a measurement."}, "notes": ["By symmetry, the optical modes are 21Ag + 21Bg, seen in Raman spectra alone; and 26Au + 25Bu, seen in infrared spectra alone.", "Only a few kinds of bond are examined in naming a mode's motion, so it may also stretch others.", "The lines are at their harmonic, transverse frequencies. Stability away from Γ wasn't calculated. Intensities are areas, averaged over directions and for a mole of the formula as it's written. A relative one has the largest as 100, and is null where symmetry forbids the line. Brackets give the direction of the field that is absorbed. Only the main shares of the kinetic energy are given.", "The remaining notes are on the crystal's structure and ground state.", "The gap in r²SCAN is typically 20 to 30% too narrow, by our tests."], "caution": "Some of these results are doubtful; see the notes after them.", "structure": {"cell": {"a": 5.41, "b": 6.823, "c": 10.893, "beta": 116.13}, "sites": [["Na", "2a", 0, 0, 0], ["Na", "2c", 0, 0, 0.5], ["Na", "4e", 0.392, 0.2329, 0.3909], ["H", "4e", 0.044, 0.5053, 0.2643], ["P", "4e", 0.3377, 0.7485, 0.8091], ["O", "4e", 0.2114, 0.5772, 0.8547], ["O", "4e", 0.2174, 0.5537, 0.346], ["O", "4e", 0.2369, 0.7496, 0.655], ["O", "4e", 0.3534, 0.2432, 0.1055]], "relaxed_in": "r²SCAN", "starting_structure": "a calculated one from the Materials Project"}, "values": {"infrared_active_lines": 51, "strongest_line_cm-1": 2665, "its_intensity_km_per_mol": 2358, "total_intensity_km_per_mol": 6678, "highest_polar_longitudinal_frequency_cm-1": 2772, "lines": [{"frequency_cm-1": 61, "symmetry": "Bg", "relative_intensity": null, "raman_active": true, "kinetic_energy": "O 55%, Na 31%"}, {"frequency_cm-1": 73, "symmetry": "Ag", "relative_intensity": null, "raman_active": true, "kinetic_energy": "O 52%, Na 28%, P 19%", "motion": "shifts HPO₄ groups"}, {"frequency_cm-1": 82, "symmetry": "Au (∥ b)", "relative_intensity": 0, "raman_active": false, "kinetic_energy": "O 45%, Na 44%"}, {"frequency_cm-1": 93, "symmetry": "Bu (⊥ b)", "relative_intensity": 0, "raman_active": false, "kinetic_energy": "O 51%, Na 44%"}, {"frequency_cm-1": 100, "symmetry": "Bg", "relative_intensity": null, "raman_active": true, "kinetic_energy": "O 57%, Na 33%"}, {"frequency_cm-1": 102, "symmetry": "Au (∥ b)", "relative_intensity": 0, "raman_active": false, "kinetic_energy": "Na 55%, O 43%"}, {"frequency_cm-1": 107, "symmetry": "Ag", "relative_intensity": null, "raman_active": true, "kinetic_energy": "Na 44%, O 42%"}, {"frequency_cm-1": 122, "symmetry": "Bg", "relative_intensity": null, "raman_active": true, "kinetic_energy": "Na 44%, O 43%"}, {"frequency_cm-1": 124, "symmetry": "Bu (⊥ b)", "relative_intensity": 3, "raman_active": false, "kinetic_energy": "Na 52%, O 45%"}, {"frequency_cm-1": 128, "symmetry": "Bu (⊥ b)", "relative_intensity": 0, "raman_active": false, "kinetic_energy": "Na 73%, O 22%"}, {"frequency_cm-1": 134, "symmetry": "Ag", "relative_intensity": null, "raman_active": true, "kinetic_energy": "O 71%, Na 19%"}, {"frequency_cm-1": 134, "symmetry": "Au (∥ b)", "relative_intensity": 0, "raman_active": false, "kinetic_energy": "Na 66%, O 29%"}, {"frequency_cm-1": 141, "symmetry": "Au (∥ b)", "relative_intensity": 0, "raman_active": false, "kinetic_energy": "Na 60%, O 31%"}, {"frequency_cm-1": 142, "symmetry": "Bu (⊥ b)", "relative_intensity": 0, "raman_active": false, "kinetic_energy": "Na 73%, O 22%"}, {"frequency_cm-1": 143, "symmetry": "Ag", "relative_intensity": null, "raman_active": true, "kinetic_energy": "O 60%, Na 26%"}, {"frequency_cm-1": 152, "symmetry": "Au (∥ b)", "relative_intensity": 0, "raman_active": false, "kinetic_energy": "O 50%, Na 44%"}, {"frequency_cm-1": 157, "symmetry": "Bu (⊥ b)", "relative_intensity": 0, "raman_active": false, "kinetic_energy": "O 55%, Na 34%"}, {"frequency_cm-1": 160, "symmetry": "Bg", "relative_intensity": null, "raman_active": true, "kinetic_energy": "O 52%, Na 29%, P 18%"}, {"frequency_cm-1": 162, "symmetry": "Ag", "relative_intensity": null, "raman_active": true, "kinetic_energy": "Na 48%, O 44%"}, {"frequency_cm-1": 163, "symmetry": "Au (∥ b)", "relative_intensity": 0, "raman_active": false, "kinetic_energy": "Na 65%, O 26%"}, {"frequency_cm-1": 170, "symmetry": "Ag", "relative_intensity": null, "raman_active": true, "kinetic_energy": "O 86%", "motion": "turns HPO₄ groups"}, {"frequency_cm-1": 176, "symmetry": "Bu (⊥ b)", "relative_intensity": 0, "raman_active": false, "kinetic_energy": "Na 93%"}, {"frequency_cm-1": 179, "symmetry": "Au (∥ b)", "relative_intensity": 0, "raman_active": false, "kinetic_energy": "Na 54%, O 29%, P 16%"}, {"frequency_cm-1": 181, "symmetry": "Bg", "relative_intensity": null, "raman_active": true, "kinetic_energy": "O 50%, Na 35%, P 15%"}, {"frequency_cm-1": 194, "symmetry": "Bu (⊥ b)", "relative_intensity": 3, "raman_active": false, "kinetic_energy": "Na 67%, O 27%"}, {"frequency_cm-1": 196, "symmetry": "Au (∥ b)", "relative_intensity": 0, "raman_active": false, "kinetic_energy": "Na 72%, O 28%"}, {"frequency_cm-1": 197, "symmetry": "Bu (⊥ b)", "relative_intensity": 2, "raman_active": false, "kinetic_energy": "Na 62%, O 34%"}, {"frequency_cm-1": 202, "symmetry": "Bg", "relative_intensity": null, "raman_active": true, "kinetic_energy": "O 70%, P 28%", "motion": "shifts HPO₄ groups"}, {"frequency_cm-1": 207, "symmetry": "Ag", "relative_intensity": null, "raman_active": true, "kinetic_energy": "O 51%, Na 25%, P 22%", "motion": "shifts HPO₄ groups"}, {"frequency_cm-1": 220, "symmetry": "Au (∥ b)", "relative_intensity": 0, "raman_active": false, "kinetic_energy": "Na 78%, O 17%"}, {"frequency_cm-1": 228, "symmetry": "Bu (⊥ b)", "relative_intensity": 0, "raman_active": false, "kinetic_energy": "Na 77%, O 22%"}, {"frequency_cm-1": 231, "symmetry": "Au (∥ b)", "relative_intensity": 0, "raman_active": false, "kinetic_energy": "Na 77%, O 22%"}, {"frequency_cm-1": 234, "symmetry": "Bu (⊥ b)", "relative_intensity": 4, "raman_active": false, "kinetic_energy": "Na 61%, O 32%"}, {"frequency_cm-1": 234, "symmetry": "Bg", "relative_intensity": null, "raman_active": true, "kinetic_energy": "O 80%, Na 17%", "motion": "turns HPO₄ groups"}, {"frequency_cm-1": 247, "symmetry": "Au (∥ b)", "relative_intensity": 0, "raman_active": false, "kinetic_energy": "Na 66%, O 28%"}, {"frequency_cm-1": 248, "symmetry": "Ag", "relative_intensity": null, "raman_active": true, "kinetic_energy": "Na 48%, O 44%"}, {"frequency_cm-1": 250, "symmetry": "Bg", "relative_intensity": null, "raman_active": true, "kinetic_energy": "O 54%, Na 44%"}, {"frequency_cm-1": 250, "symmetry": "Bu (⊥ b)", "relative_intensity": 1, "raman_active": false, "kinetic_energy": "Na 79%, O 18%"}, {"frequency_cm-1": 254, "symmetry": "Au (∥ b)", "relative_intensity": 0, "raman_active": false, "kinetic_energy": "Na 69%, O 20%"}, {"frequency_cm-1": 255, "symmetry": "Bu (⊥ b)", "relative_intensity": 1, "raman_active": false, "kinetic_energy": "Na 72%, O 25%"}, {"frequency_cm-1": 260, "symmetry": "Au (∥ b)", "relative_intensity": 4, "raman_active": false, "kinetic_energy": "Na 58%, O 34%"}, {"frequency_cm-1": 262, "symmetry": "Au (∥ b)", "relative_intensity": 2, "raman_active": false, "kinetic_energy": "Na 50%, O 48%"}, {"frequency_cm-1": 264, "symmetry": "Bg", "relative_intensity": null, "raman_active": true, "kinetic_energy": "Na 64%, O 34%"}, {"frequency_cm-1": 269, "symmetry": "Ag", "relative_intensity": null, "raman_active": true, "kinetic_energy": "Na 52%, O 43%"}, {"frequency_cm-1": 274, "symmetry": "Bu (⊥ b)", "relative_intensity": 0, "raman_active": false, "kinetic_energy": "O 57%, Na 42%"}, {"frequency_cm-1": 393, "symmetry": "Au (∥ b)", "relative_intensity": 0, "raman_active": false, "kinetic_energy": "O 96%", "motion": "bends HPO₄ groups"}, {"frequency_cm-1": 397, "symmetry": "Ag", "relative_intensity": null, "raman_active": true, "kinetic_energy": "O 97%", "motion": "bends HPO₄ groups"}, {"frequency_cm-1": 403, "symmetry": "Bg", "relative_intensity": null, "raman_active": true, "kinetic_energy": "O 98%", "motion": "bends HPO₄ groups"}, {"frequency_cm-1": 406, "symmetry": "Bu (⊥ b)", "relative_intensity": 0, "raman_active": false, "kinetic_energy": "O 97%", "motion": "bends HPO₄ groups"}, {"frequency_cm-1": 407, "symmetry": "Au (∥ b)", "relative_intensity": 0, "raman_active": false, "kinetic_energy": "O 95%", "motion": "bends HPO₄ groups"}, {"frequency_cm-1": 415, "symmetry": "Ag", "relative_intensity": null, "raman_active": true, "kinetic_energy": "O 97%", "motion": "bends HPO₄ groups"}, {"frequency_cm-1": 454, "symmetry": "Bu (⊥ b)", "relative_intensity": 3, "raman_active": false, "kinetic_energy": "O 90%", "motion": "bends HPO₄ groups"}, {"frequency_cm-1": 462, "symmetry": "Bg", "relative_intensity": null, "raman_active": true, "kinetic_energy": "O 90%", "motion": "bends HPO₄ groups"}, {"frequency_cm-1": 512, "symmetry": "Ag", "relative_intensity": null, "raman_active": true, "kinetic_energy": "O 71%, P 28%", "motion": "bends HPO₄ groups"}, {"frequency_cm-1": 513, "symmetry": "Au (∥ b)", "relative_intensity": 10, "raman_active": false, "kinetic_energy": "O 70%, P 28%", "motion": "bends HPO₄ groups"}, {"frequency_cm-1": 534, "symmetry": "Bg", "relative_intensity": null, "raman_active": true, "kinetic_energy": "O 77%, P 21%", "motion": "bends HPO₄ groups"}, {"frequency_cm-1": 535, "symmetry": "Bu (⊥ b)", "relative_intensity": 4, "raman_active": false, "kinetic_energy": "O 74%, P 22%", "motion": "bends HPO₄ groups"}, {"frequency_cm-1": 539, "symmetry": "Bu (⊥ b)", "relative_intensity": 2, "raman_active": false, "kinetic_energy": "O 76%, P 22%", "motion": "bends HPO₄ groups"}, {"frequency_cm-1": 545, "symmetry": "Bg", "relative_intensity": null, "raman_active": true, "kinetic_energy": "O 81%, P 17%", "motion": "bends HPO₄ groups"}, {"frequency_cm-1": 551, "symmetry": "Ag", "relative_intensity": null, "raman_active": true, "kinetic_energy": "O 76%, P 24%", "motion": "bends HPO₄ groups"}, {"frequency_cm-1": 557, "symmetry": "Au (∥ b)", "relative_intensity": 0, "raman_active": false, "kinetic_energy": "O 77%, P 22%", "motion": "bends HPO₄ groups"}, {"frequency_cm-1": 561, "symmetry": "Bu (⊥ b)", "relative_intensity": 0, "raman_active": false, "kinetic_energy": "O 77%, P 21%", "motion": "bends HPO₄ groups"}, {"frequency_cm-1": 568, "symmetry": "Bg", "relative_intensity": null, "raman_active": true, "kinetic_energy": "O 79%, P 19%", "motion": "bends HPO₄ groups"}, {"frequency_cm-1": 584, "symmetry": "Ag", "relative_intensity": null, "raman_active": true, "kinetic_energy": "O 81%, P 16%", "motion": "bends HPO₄ groups"}, {"frequency_cm-1": 584, "symmetry": "Au (∥ b)", "relative_intensity": 0, "raman_active": false, "kinetic_energy": "O 80%, P 17%", "motion": "bends HPO₄ groups"}, {"frequency_cm-1": 837, "symmetry": "Au (∥ b)", "relative_intensity": 13, "raman_active": false, "kinetic_energy": "O 69%, P 30%", "motion": "stretches P–O"}, {"frequency_cm-1": 839, "symmetry": "Ag", "relative_intensity": null, "raman_active": true, "kinetic_energy": "O 70%, P 29%", "motion": "stretches P–O"}, {"frequency_cm-1": 842, "symmetry": "Bu (⊥ b)", "relative_intensity": 3, "raman_active": false, "kinetic_energy": "O 73%, P 25%", "motion": "stretches P–O"}, {"frequency_cm-1": 843, "symmetry": "Bg", "relative_intensity": null, "raman_active": true, "kinetic_energy": "O 74%, P 24%", "motion": "stretches P–O"}, {"frequency_cm-1": 951, "symmetry": "Au (∥ b)", "relative_intensity": 15, "raman_active": false, "kinetic_energy": "O 84%", "motion": "stretches P–O"}, {"frequency_cm-1": 951, "symmetry": "Ag", "relative_intensity": null, "raman_active": true, "kinetic_energy": "O 81%", "motion": "stretches P–O"}, {"frequency_cm-1": 975, "symmetry": "Au (∥ b)", "relative_intensity": 0, "raman_active": false, "kinetic_energy": "H 93%", "motion": "bends HPO₄ groups"}, {"frequency_cm-1": 976, "symmetry": "Ag", "relative_intensity": null, "raman_active": true, "kinetic_energy": "H 91%", "motion": "bends HPO₄ groups"}, {"frequency_cm-1": 991, "symmetry": "Bu (⊥ b)", "relative_intensity": 2, "raman_active": false, "kinetic_energy": "O 71%, P 18%", "motion": "stretches P–O symmetrically"}, {"frequency_cm-1": 996, "symmetry": "Bg", "relative_intensity": null, "raman_active": true, "kinetic_energy": "O 69%, P 17%", "motion": "stretches P–O symmetrically"}, {"frequency_cm-1": 1001, "symmetry": "Bg", "relative_intensity": null, "raman_active": true, "kinetic_energy": "H 80%, O 16%", "motion": "bends HPO₄ groups"}, {"frequency_cm-1": 1002, "symmetry": "Bu (⊥ b)", "relative_intensity": 2, "raman_active": false, "kinetic_energy": "H 83%", "motion": "bends HPO₄ groups"}, {"frequency_cm-1": 1063, "symmetry": "Bg", "relative_intensity": null, "raman_active": true, "kinetic_energy": "O 57%, P 42%", "motion": "stretches P–O antisymmetrically"}, {"frequency_cm-1": 1064, "symmetry": "Bu (⊥ b)", "relative_intensity": 24, "raman_active": false, "kinetic_energy": "O 58%, P 41%", "motion": "stretches P–O antisymmetrically"}, {"frequency_cm-1": 1068, "symmetry": "Ag", "relative_intensity": null, "raman_active": true, "kinetic_energy": "O 61%, P 39%", "motion": "stretches P–O antisymmetrically"}, {"frequency_cm-1": 1077, "symmetry": "Au (∥ b)", "relative_intensity": 4, "raman_active": false, "kinetic_energy": "O 60%, P 40%", "motion": "stretches P–O antisymmetrically"}, {"frequency_cm-1": 1133, "symmetry": "Ag", "relative_intensity": null, "raman_active": true, "kinetic_energy": "O 55%, P 45%", "motion": "stretches P–O antisymmetrically"}, {"frequency_cm-1": 1142, "symmetry": "Bu (⊥ b)", "relative_intensity": 27, "raman_active": false, "kinetic_energy": "O 54%, P 42%", "motion": "stretches P–O antisymmetrically"}, {"frequency_cm-1": 1156, "symmetry": "Au (∥ b)", "relative_intensity": 0, "raman_active": false, "kinetic_energy": "O 55%, P 45%", "motion": "stretches P–O antisymmetrically"}, {"frequency_cm-1": 1188, "symmetry": "Bg", "relative_intensity": null, "raman_active": true, "kinetic_energy": "O 53%, P 40%", "motion": "stretches P–O antisymmetrically"}, {"frequency_cm-1": 1379, "symmetry": "Au (∥ b)", "relative_intensity": 5, "raman_active": false, "kinetic_energy": "H 95%", "motion": "bends HPO₄ groups"}, {"frequency_cm-1": 1381, "symmetry": "Ag", "relative_intensity": null, "raman_active": true, "kinetic_energy": "H 96%", "motion": "bends HPO₄ groups"}, {"frequency_cm-1": 1416, "symmetry": "Bu (⊥ b)", "relative_intensity": 3, "raman_active": false, "kinetic_energy": "H 92%", "motion": "bends HPO₄ groups"}, {"frequency_cm-1": 1420, "symmetry": "Bg", "relative_intensity": null, "raman_active": true, "kinetic_energy": "H 89%", "motion": "bends HPO₄ groups"}, {"frequency_cm-1": 2578, "symmetry": "Au (∥ b)", "relative_intensity": 41, "raman_active": false, "kinetic_energy": "H 92%", "motion": "stretches O–H"}, {"frequency_cm-1": 2590, "symmetry": "Ag", "relative_intensity": null, "raman_active": true, "kinetic_energy": "H 92%", "motion": "stretches O–H"}, {"frequency_cm-1": 2665, "symmetry": "Bu (⊥ b)", "relative_intensity": 100, "raman_active": false, "kinetic_energy": "H 93%", "motion": "stretches O–H"}, {"frequency_cm-1": 2707, "symmetry": "Bg", "relative_intensity": null, "raman_active": true, "kinetic_energy": "H 92%", "motion": "stretches O–H"}]}, "ground_state": {"method": "r²SCAN", "program": "dft", "energy_above_hull_meV_per_atom": 0, "magnetic_order": "none"}, "notes_on_the_results": {"notes": ["The Born charges, as means over directions and each element's atoms, are 1.09 for Na, 0.79 for H, 3.04 for P and −1.51 for O. A line's dipole needn't follow from the mean Born charges, since their principal values run from 0.20 to 1.87 for H and from −2.44 to −0.90 for O.", "A proton lies in a short hydrogen bond, which harmonic vibrations describe poorly."]}, "run_times": {"this_property": ["r²SCAN DFPT Γ-point phonons, permittivity and Born charges with their ground state (32 atoms, 30 k-points, further k-points of its own for the field's response): 67 s on 16 vCPUs (AMD EPYC)."]}}